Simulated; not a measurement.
{"formula": "Y3Fe6CoNi2", "space_group": "R-3m", "property": "magnetic ground state among collinear orders", "method": {"name": "r²SCAN", "program": "dft", "known_error": "On metals of V to Ni other than oxides and halides in our tests, it told rightly whether a magnet has a net moment or is an antiferromagnet in 82 of 96, made strong magnets' net moments 14% too large on average, and gave moments to 13 of 22 that have no magnetic order. Its competing phases and elements may have used any of our builds. Put on one zero, their energies agreed within 0.13 meV per atom in nine of ten, but about one magnetic run in fifty ended in another state."}, "notes": ["The moments are spins alone, and a site's is that within a sphere whose radius is about 0.4 of its atom's shortest bond.", "A label such as Y1 counts that element's sites, in the structure's order.", "Moments that are too large can reverse the polarisation's sign, as they do in iron.", "r²SCAN puts the magnetic metals Cr, Fe and Co too low in energy beside many of their compounds, so one that has been made can seem unstable, most of all where that element is among its competing phases.", "In our tests r²SCAN made most magnetic metals' net moments too large, a few by over half. A weak moment can be several times too large, and even a large one may not be real."], "caution": "Some of these results are doubtful; see the notes after them.", "structure": {"cell": {"a": 5.097, "c": 24.629}, "sites": [["Y", "3a", 0, 0, 0], ["Y", "6c", 0, 0, 0.1421], ["Fe", "18h", 0.1657, 0.8343, 0.4152], ["Co", "3b", 0, 0, 0.5], ["Ni", "6c", 0, 0, 0.3318]], "relaxed_in": "r²SCAN", "starting_structure": "a calculated one from the Open Quantum Materials Database"}, "values": {"magnetic_order": "ferromagnetic", "kind_of_order_is_decided_in_this_method": true, "net_moment_μB_per_formula_unit": 15.76, "magnetisation_T": 0.99, "site_moments_μB": {"Y1": -0.3, "Y2": -0.45, "Fe": 2.76, "Co": 1.67, "Ni": 0.69}, "spin_polarisation_at_fermi_level_percent": -30, "list_of_orders": [{"order": "parallel spins", "energy_meV_per_magnetic_atom": 0}, {"order": "spins opposed in none of the Fe–Fe pairs at 2.53 Å, none of the Co–Fe pairs at 2.55 Å, none of the Fe–Fe pairs at 2.56 Å and all at 4.03 Å", "energy_meV_per_magnetic_atom": 16.2}, {"order": "spins opposed in none of the Fe–Fe pairs at 2.53 Å, none of the Co–Fe pairs at 2.55 Å, 2/3 of the Fe–Fe pairs at 2.56 Å and 1/3 at 4.03 Å", "energy_meV_per_magnetic_atom": 98}]}, "ground_state": {"method": "r²SCAN", "program": "dft", "energy_above_hull_meV_per_atom": 91}, "notes_on_the_results": {"notes": ["By their coarse meshes of k-points, the list's energies can be several meV off.", "The polarisation is averaged over about 0.1 eV, and is negative since it favours the minority spin.", "The opposed moments on Y are too small to count in the order's name, and over 0.5 μB they would make it ferrimagnetic.", "This is the lowest state found from 14 collinear starts. The list's distances and energies, per Fe or Co or Ni atom, are from rougher runs with fewer k-points, on the structure relaxed from parallel spins. With the two compared states relaxed and with the full k-points, the best other state lies 16.2 meV per Fe or Co or Ni atom higher. The list leaves out further states, from +107 up."]}}